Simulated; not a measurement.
{"formula": "RbFeMo2O8", "space_group": "P-3m1", "property": "the optical frequencies, with the atoms that move in each", "method": {"name": "lattice dynamics at Γ, starting from the crystal as relaxed in r²SCAN", "program": "our DFT code", "run_in": "r²SCAN", "as_run": ["Our DFT code calculated the vibrations at Γ from displacements in r²SCAN, for the relaxed crystal, in its magnetic order and averaged over that order's domains."], "in_general": "The harmonic frequencies at the zone centre of the primitive cell are calculated in the ground state's own method and magnetic order, for a metal or an insulator. They leave out the longitudinal shift, anharmonicity and the rest of the zone, so they can't show that a crystal is stable. Against 15 or more crystals' measurements, r²SCAN's and HSE06's highest frequency was typically 2 or 3% off, more if soft. Our DFT code gives the force constants, or VASP the forces on displaced atoms, from which our own scripts take them. The scripts impose the crystal's symmetry and the acoustic sum rule, and find the modes."}, "notes": ["Our DFT code calculated the vibrations at Γ from displacements in r²SCAN, for the relaxed crystal, in its magnetic order and averaged over that order's domains."], "caution": "Some of these results are doubtful; see the notes after them.", "values": {"lowest_optical_vibration_at_Γ_in_cm⁻¹": -29, "highest_vibration_at_Γ_without_the_longitudinal_shift_in_cm⁻¹": 974}, "structure": {"cell": {"a": 5.7, "c": 7.458}, "sites": [["Rb", "1a", 0, 0, 0], ["Fe", "1b", 0, 0, 0.5], ["Mo", "2d", "1/3", "2/3", 0.2677], ["O", "2d", "1/3", "2/3", 0.0368], ["O", "6i", 0.162, 0.838, 0.3419]], "relaxed_in": "r²SCAN", "starting_structure": "a calculated one from the Materials Project"}, "notes_on_the_results": {"notes": ["Optical vibrations at Γ in cm⁻¹, each with the element that has the largest share of its kinetic energy: 29i (100% O), 59 (×2, 73% O), 64 (×2, 79% Rb), 110 (80% Rb), 130 (100% O), 145 (×2, 94% O), 147 (×2, 70% O), 156 (76% Mo), 224 (×2, 76% Fe), 260 (55% Fe), 295 (×2, 96% O), 337 (×2, 93% O), 345 (×2, 85% O), 359 (64% O), 363 (95% O), 364 (×2, 73% O), 759 (×2, 79% O), 787 (×2, 79% O), 876 (83% O), 949 (81% O), 966 (97% O), 974 (100% O). In a polar crystal these are the transverse frequencies.", "The lowest frequency is too near zero to tell whether the crystal would distort, since for such a vibration a real one under 32 cm⁻¹ can't be told from an imaginary one.", "By site, the lowest vibration's kinetic energy is 100% O2.", "With an imaginary vibration, no element's frequency in step with its copies is given, nor the root mean square of all."], "on_the_method": {"caveats": ["The lowest frequency is too near zero to tell whether the crystal would distort, since for such a vibration a real one under 32 cm⁻¹ can't be told from an imaginary one."]}}, "run_times": {"this_calculation": ["Our DFT code, r²SCAN finite-difference Γ-point phonons with their ground state (24 atoms, 45 k-points, spin-polarised): 24 min on 16 vCPUs (AMD EPYC)."]}}